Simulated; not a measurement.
{"formula": "Ca4Mn2O7", "space_group": "Cmce", "property": "phonon spectrum", "method": {"name": "harmonic phonons by finite displacements in r²SCAN+U", "program": "The DFT code for the forces and phonopy 4.13 for the interpolation, with our own scripts for the force constants and sums", "known_error": "In our tests of r²SCAN on magnetic insulators, mostly with a U, the highest optical frequency at Γ, without any longitudinal shift, was typically 1% from the measured one and at worst 35% (17 crystals), and the entropy, which lacks the spins' part, up to 22% too low (4)."}, "notes": ["The force constants are from frozen waves at 6 distinct wavevectors, on a superlattice that is at least 10 Å across.", "The LO–TO splitting is from Born charges and ε∞ found by perturbation theory with PBEsol+U, on the crystal as relaxed in PBEsol+U, with a U of 3.9 eV on Mn, so the longitudinal modes and the highest frequency are less sure than the rest.", "The optical frequencies at Γ are without the shift of the longitudinal modes.", "The sums over the modes are given whether or not the crystal survives to each temperature, and leave out anharmonicity, thermal expansion and the spins' part.", "An instability between the calculated wavevectors could be missed, as could a weak one to a uniform strain.", "The Debye temperature is that of a Debye spectrum with the same mean frequency, and can lie far from the usual one, which rests on the sound waves.", "The dispersion's lines are in the reciprocal axes of the conventional cell, and run from Γ up to the wave that doubles the primitive cell. A point with * is interpolated, which is least sure for the lowest branches, and can make a real mode imaginary. At ζ = 0 the longitudinal modes have their shift for that direction.", "Wavevectors q are in the reciprocal axes of the conventional cell.", "The remaining notes are on the crystal's structure and ground state.", "In our tests on oxides, the gap in r²SCAN with a U missed measured ones by 0.5 eV on average, and was about as often too wide as too narrow.", "r²SCAN+U can choose the wrong magnetic order, or give one to a crystal that really has none."], "values": {"has_imaginary_modes": false, "highest_frequency_cm-1": 793, "optical_frequencies_at_gamma_cm-1": [97, 115, 118, 121, 121, 123, 128, 134, 142, 143, 146, 161, 162, 167, 170, 174, 183, 184, 190, 195, 197, 201, 210, 227, 230, 236, 237, 246, 250, 254, 262, 273, 274, 290, 292, 293, 308, 311, 318, 319, 323, 325, 325, 327, 327, 331, 335, 360, 370, 372, 398, 409, 413, 420, 423, 430, 444, 445, 448, 451, 458, 477, 501, 506, 511, 517, 520, 527, 564, 655, 661, 678, 745, 751, 760], "highest_longitudinal_frequency_at_gamma_cm-1": 793, "frequencies_at_zone_boundary_cm-1": {"q = (0, 0, 1/2)": [66, 66, 74, 74, 103, 103, 119, 119, 124, 124, 129, 129, 154, 154, 158, 158, 167, 167, 171, 171, 182, 182, 207, 207, 223, 223, 233, 233, 235, 235, 246, 246, 261, 261, 294, 294, 297, 297, 297, 297, 309, 309, 311, 311, 324, 324, 329, 329, 354, 354, 364, 364, 394, 394, 418, 418, 426, 426, 443, 443, 451, 451, 463, 463, 492, 492, 502, 502, 517, 517, 551, 551, 658, 658, 743, 743, 758, 758], "q = (1/2, 1/2, 0)": [83, 83, 94, 94, 104, 104, 123, 123, 133, 133, 153, 153, 163, 163, 167, 167, 180, 180, 186, 186, 192, 192, 200, 200, 221, 221, 232, 232, 235, 235, 259, 259, 270, 270, 274, 274, 282, 282, 291, 291, 299, 299, 306, 306, 325, 325, 336, 336, 342, 342, 368, 368, 383, 383, 400, 400, 414, 414, 440, 440, 468, 468, 469, 469, 503, 503, 516, 516, 534, 534, 549, 549, 675, 675, 724, 724, 772, 772], "q = (1/2, 1/2, 1/2)": [86, 86, 95, 95, 110, 110, 113, 113, 122, 122, 161, 161, 162, 162, 170, 170, 177, 177, 182, 182, 197, 197, 202, 202, 224, 224, 230, 230, 242, 242, 248, 248, 272, 272, 277, 277, 281, 281, 288, 288, 295, 295, 326, 326, 326, 326, 334, 334, 334, 334, 370, 370, 371, 371, 407, 407, 421, 421, 435, 435, 467, 467, 470, 470, 507, 507, 508, 508, 541, 541, 545, 545, 672, 672, 734, 734, 765, 765], "q = (1, 0, 0)": [89, 98, 99, 103, 108, 109, 118, 123, 125, 144, 149, 150, 153, 159, 166, 170, 173, 174, 185, 196, 198, 202, 208, 208, 210, 216, 222, 223, 233, 235, 250, 256, 260, 260, 262, 267, 270, 280, 282, 282, 283, 286, 292, 298, 299, 311, 330, 330, 331, 344, 348, 360, 373, 388, 394, 401, 416, 427, 436, 444, 447, 453, 487, 489, 496, 497, 517, 521, 552, 565, 624, 635, 652, 664, 678, 746, 751, 760], "q = (1, 0, 1/2)": [92, 92, 114, 114, 115, 115, 118, 118, 127, 127, 137, 137, 161, 161, 168, 168, 177, 177, 185, 185, 200, 200, 206, 206, 220, 220, 226, 226, 240, 240, 250, 250, 254, 254, 271, 271, 271, 271, 282, 282, 284, 284, 296, 296, 303, 303, 328, 328, 344, 344, 354, 354, 382, 382, 390, 390, 432, 432, 435, 435, 450, 450, 488, 488, 501, 501, 515, 515, 565, 565, 603, 603, 655, 655, 733, 733, 754, 754]}, "dispersion_cm-1": {"(ζ, 0, 0)": {"ζ = 0": [0, 0, 0, 97, 115, 118, 121, 121, 123, 128, 134, 142, 143, 146, 161, 162, 167, 170, 175, 183, 184, 190, 195, 197, 201, 210, 227, 235, 236, 237, 246, 250, 254, 262, 274, 277, 290, 292, 293, 308, 311, 319, 323, 325, 325, 326, 327, 327, 331, 335, 360, 370, 372, 398, 409, 420, 423, 425, 430, 445, 448, 451, 458, 477, 493, 501, 506, 517, 520, 527, 564, 655, 661, 665, 678, 745, 751, 760], "ζ = 1/2*": [59, 61, 102, 105, 110, 111, 112, 113, 125, 136, 139, 148, 150, 156, 158, 161, 168, 170, 175, 183, 193, 197, 199, 205, 212, 216, 228, 235, 237, 239, 241, 247, 248, 259, 273, 274, 287, 290, 291, 296, 297, 301, 301, 302, 313, 322, 327, 328, 329, 342, 361, 362, 375, 396, 398, 403, 418, 426, 436, 443, 448, 454, 476, 484, 491, 504, 510, 518, 535, 550, 588, 654, 655, 664, 678, 746, 751, 760], "ζ = 1": [89, 98, 99, 103, 108, 109, 118, 123, 125, 144, 149, 150, 153, 159, 166, 170, 173, 174, 185, 196, 198, 202, 208, 208, 210, 216, 222, 223, 233, 235, 250, 256, 260, 260, 262, 267, 270, 280, 282, 282, 283, 286, 292, 298, 299, 311, 330, 330, 331, 344, 348, 360, 373, 388, 394, 401, 416, 427, 436, 444, 447, 453, 487, 489, 496, 497, 517, 521, 552, 565, 624, 635, 652, 664, 678, 746, 751, 760]}, "(0, ζ, 0)": {"ζ = 0": [0, 0, 0, 97, 115, 118, 121, 121, 123, 128, 134, 142, 146, 161, 162, 167, 170, 173, 174, 183, 184, 195, 197, 201, 210, 227, 230, 236, 237, 238, 246, 253, 254, 262, 273, 274, 290, 292, 293, 308, 311, 318, 319, 325, 325, 327, 327, 331, 331, 343, 370, 372, 396, 398, 409, 413, 420, 423, 444, 445, 448, 451, 451, 458, 477, 501, 506, 511, 517, 520, 527, 564, 661, 678, 696, 751, 760, 793], "ζ = 1/2*": [82, 82, 90, 95, 110, 112, 119, 121, 134, 136, 149, 149, 156, 166, 167, 173, 181, 182, 183, 192, 198, 198, 200, 207, 208, 217, 219, 233, 235, 241, 249, 252, 254, 268, 272, 276, 281, 290, 294, 300, 302, 307, 310, 322, 325, 326, 330, 333, 334, 343, 368, 376, 380, 388, 401, 409, 410, 412, 439, 440, 452, 459, 473, 481, 494, 507, 515, 522, 525, 537, 541, 561, 675, 676, 724, 724, 771, 772], "ζ = 1": [89, 98, 99, 103, 108, 109, 118, 123, 125, 144, 149, 150, 153, 159, 166, 170, 173, 174, 185, 196, 198, 202, 208, 208, 210, 216, 222, 223, 233, 235, 250, 256, 260, 260, 262, 267, 270, 280, 282, 282, 283, 286, 292, 298, 299, 311, 330, 330, 331, 344, 348, 360, 373, 388, 394, 401, 416, 427, 436, 444, 447, 453, 487, 489, 496, 497, 517, 521, 552, 565, 624, 635, 652, 664, 678, 746, 751, 760]}, "(0, 0, ζ)": {"ζ = 0": [0, 0, 0, 99, 115, 118, 121, 121, 123, 128, 134, 142, 143, 146, 161, 162, 167, 170, 174, 183, 184, 190, 195, 201, 210, 226, 230, 236, 237, 246, 250, 254, 254, 262, 273, 274, 290, 292, 293, 308, 311, 318, 319, 323, 325, 327, 327, 331, 335, 360, 370, 371, 373, 409, 413, 420, 423, 430, 444, 445, 448, 451, 458, 464, 477, 501, 506, 511, 517, 520, 527, 564, 655, 661, 735, 745, 753, 760], "ζ = 1/4*": [35, 38, 53, 90, 105, 116, 120, 122, 124, 126, 130, 140, 149, 152, 159, 160, 163, 166, 171, 175, 183, 191, 199, 205, 214, 230, 230, 235, 239, 239, 243, 254, 254, 263, 280, 283, 293, 293, 299, 307, 307, 313, 317, 319, 320, 325, 326, 335, 341, 361, 364, 368, 382, 404, 415, 422, 422, 429, 444, 445, 449, 451, 460, 464, 482, 501, 504, 506, 513, 519, 538, 560, 656, 660, 738, 745, 754, 760], "ζ = 1/2": [66, 66, 74, 74, 103, 103, 119, 119, 124, 124, 129, 129, 154, 154, 158, 158, 167, 167, 171, 171, 182, 182, 207, 207, 223, 223, 233, 233, 235, 235, 246, 246, 261, 261, 294, 294, 297, 297, 297, 297, 309, 309, 311, 311, 324, 324, 329, 329, 354, 354, 364, 364, 394, 394, 418, 418, 426, 426, 443, 443, 451, 451, 463, 463, 492, 492, 502, 502, 517, 517, 551, 551, 658, 658, 743, 743, 758, 758]}}, "density_of_states": {"bin_width_cm-1": 40, "percent_of_modes": [0, 1, 8, 7, 11, 10, 8, 11, 7, 6, 6, 5, 6, 4, 1, 0, 3, 1, 2, 2]}, "mean_frequency_cm-1": 324, "mean_frequency_by_element_cm-1": {"Ca": 212, "Mn": 305, "O": 393}, "debye_temperature_of_the_mean_frequency_K": 621, "widest_gap_cm-1": 0, "zero_point_energy_meV_per_atom": 60.2, "vibrational_free_energy_meV_per_atom": {"50 K": 60, "100 K": 59, "200 K": 50, "298 K": 32, "600 K": -58, "1000 K": -233}, "vibrational_entropy_J_per_K_mol_atoms": {"50 K": 1.0, "100 K": 4.5, "200 K": 13.1, "298 K": 20.4, "600 K": 35.8, "1000 K": 48.0}, "isochoric_heat_capacity_J_per_K_mol_atoms": {"50 K": 2.6, "100 K": 8.4, "200 K": 16.3, "298 K": 20.0, "600 K": 23.5, "1000 K": 24.4}, "isochoric_specific_heat_at_298_K_J_per_g_K": 0.68, "mean_on_site_force_constant_N_per_m": {"Ca": 128, "Mn": 378, "O": 175}, "rms_displacement_along_one_axis_at_298_K_Å": {"Ca": 0.088, "Mn": 0.063, "O": 0.091}, "rms_displacement_along_one_axis_at_0_K_Å": {"Ca": 0.049, "Mn": 0.037, "O": 0.059}, "rms_displacement_by_axis_at_298_K_Å": {"Ca": {"a": 0.069, "b": 0.104, "c": 0.086}, "Mn": {"a": 0.061, "b": 0.064, "c": 0.065}, "O": {"a": 0.079, "b": 0.099, "c": 0.093}}}, "structure": {"cell": {"a": 12.224, "b": 5.266, "c": 10.055}, "sites": [["Ca", "16g", 0.1516, 0.2128, 0.1246], ["Mn", "8f", 0, 0.2297, 0.376], ["O", "4a", 0, 0, 0], ["O", "8f", 0, 0.0853, 0.6998], ["O", "16g", 0.1604, 0.2297, 0.3809]], "relaxed_in": "r²SCAN+U (U = 1.7 eV on Mn)", "starting_structure": "a calculated one from the Materials Project"}, "ground_state": {"method": "r²SCAN+U", "program": "dft", "energy_above_hull_meV_per_atom": 28, "magnetic_order": "antiferromagnetic"}, "notes_on_the_results": {"notes": ["The zone's boundary is listed only where a wave doubles the cell. The softest mode there has 52% of its kinetic energy on Ca, 25% on Mn and 22% on O, and moves the atoms mostly along b. Ca moves furthest.", "The spectrum has no gap wider than 6 cm⁻¹.", "The forces are those of its calculated antiferromagnetic order at 0 K."]}, "run_times": {"this_property": ["r²SCAN+U single point, 100 runs (spin-polarised): from 31 s (26 atoms, 96 k-points) to 3.0 min (52 atoms, 48 k-points) on 16 vCPUs, summing to 2.9 h.", "PBEsol+U single point, 2 runs (26 atoms, 45 k-points, spin-polarised): 35 to 65 s each on 4 vCPUs (AMD EPYC).", "PBEsol+U single point (26 atoms, 144 k-points, spin-polarised): 36 s on 16 vCPUs (AMD EPYC).", "PBEsol+U search for the lowest filling of the orbitals (26 atoms, 12 k-points, spin-polarised, light settings): 29 s on 4 vCPUs (AMD EPYC).", "PBEsol+U relaxation (26 atoms, 45 k-points, spin-polarised, 6 steps): 28 s on 16 vCPUs (AMD EPYC).", "PBEsol+U single point with band energies, 3 runs (26 atoms, 144 k-points, spin-polarised): from 35 s (bands at 10 k-points) to 55 s (bands at 63 k-points) on 16 vCPUs (AMD EPYC), summing to 2.2 min.", "PBEsol+U DFPT permittivity and Born charges with their ground state (26 atoms, 75 k-points, 144-point k-mesh for the field's response in a reduced basis, spin-polarised): 7.5 min on 16 vCPUs (AMD EPYC).", "phonopy, phonon spectrum and thermal properties from given force constants (26 atoms): 7 s on 4 vCPUs (AMD EPYC).", "phonopy, phonon density of states from given force constants (26 atoms): 4 s on 4 vCPUs (AMD EPYC).", "phonopy, phonon dispersion from given force constants (26 atoms): 2 s on 4 vCPUs (AMD EPYC).", "Together these used 50 vCPU-hours."]}}